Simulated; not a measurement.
{"formula": "V2Ru3Si", "space_group": "Cmmm", "property": "magnetic ordering temperature, exchange couplings and magnons", "method": {"name": "r²SCAN linear response, with a classical Monte Carlo", "program": "The DFT code and UppASD 6.0.2"}, "notes": ["The spins are turned slightly, with all the electrons free to relax, and the energy is mapped on E = −Σ J e·e over pairs of unit vectors, so a positive J favours parallel spins.", "The Curie–Weiss temperature is much rougher than an ordering temperature, and can have the wrong sign where couplings compete.", "A coupling's neighbours are the number of such pairs that an atom of its first site has, on average.", "An element's sites are numbered as they come in the structure.", "The remaining notes are on the crystal's structure and ground state.", "r²SCAN can give a metal moments that are too large, or that the real one lacks, and can choose the wrong order."], "caution": "Some of these results are doubtful; see the notes after them.", "structure": {"cell": {"a": 4.172, "b": 12.523, "c": 5.987}, "sites": [["V", "2a", 0, 0, 0], ["V", "2d", 0, 0, 0.5], ["V", "4i", 0, 0.3333, 0], ["Ru", "4l", 0, 0.5, 0.2578], ["Ru", "8n", 0, 0.1694, 0.2615], ["Si", "4j", 0, 0.337, 0.5]], "relaxed_in": "r²SCAN", "starting_structure": "a calculated one from the Alexandria database"}, "values": {"curie_temperature_K": 188, "mean_field_temperature_K": 360, "curie_weiss_temperature_K": 354, "model_keeps_the_order": true, "magnon_bandwidth_meV": 492, "spin_wave_stiffness_meV_Å2": 217, "exchange_stiffness_pJ_per_m": 1.8, "mean_spins_with_what_they_induce_μB": {"V1": 1.16, "V2": 0.36, "V3": 0.9}, "chief_couplings": [{"pair": "V3–V3", "distance_Å": 2.95, "neighbours": 2, "J_meV": 25.0}, {"pair": "V3–V3", "distance_Å": 4.17, "neighbours": 3, "J_meV": 1.3}, {"pair": "V3–V3", "distance_Å": 5.9, "neighbours": 2, "J_meV": -4.9}, {"pair": "V1–V3", "distance_Å": 2.95, "neighbours": 4, "J_meV": 29.6}, {"pair": "V1–V2", "distance_Å": 2.99, "neighbours": 2, "J_meV": 11.7}, {"pair": "V1–V2", "distance_Å": 5.13, "neighbours": 4, "J_meV": 3.8}, {"pair": "V1–V1", "distance_Å": 4.17, "neighbours": 2, "J_meV": -9.7}, {"pair": "V2–V2", "distance_Å": 4.17, "neighbours": 2, "J_meV": -2.8}, {"pair": "V2–V3", "distance_Å": 4.2, "neighbours": 8, "J_meV": -1.7}, {"pair": "V2–V3", "distance_Å": 5.14, "neighbours": 4, "J_meV": 3.9}]}, "ground_state": {"method": "r²SCAN", "program": "dft", "energy_above_hull_meV_per_atom": 23, "magnetic_order": "ferromagnetic"}, "notes_on_the_results": {"notes": ["In this calculation it is a metal.", "All of one atom's couplings add up to: V1 +126, V2 +40.1, V3 +88.5 meV. The model fades them out between 12 and 24 Å, and each sum is of the faded ones, though the chief couplings are given whole.", "In the model this order is stable against every small turn, so no spiral, canting or other order lies lower.", "Moments this small change their size as they turn, which the model leaves out, so the temperatures may be wrong by a factor of two or more. Couplings that oppose this order cancel 43% of those that favour it. The Monte Carlo's figure is sensitive to errors in that share.", "The magnons are from linear spin-wave theory without anisotropy. Their stiffness is the geometric mean of three principal values that run from 130 to 320 meV Å². The higher magnons would be broadened by the electrons' spin flips. The model holds these small moments at a fixed size, so its magnons may be far off.", "The response is on a k-mesh of 576 points, with a smearing of 0.1 eV.", "A metal's distant couplings converge slowly. In our test on 142 metals of up to 16 atoms, by the force theorem, a k-mesh 1.5 times as fine, with the couplings faded out by 36 Å, changed the mean-field temperature by a median 1%. It changed those stiffnesses and magnon speeds that we would give as values by a median 3%, and one in ten by over 14%, and it reversed the order's stability against small turns in 9 of the metals."]}, "run_times": {"this_property": ["r²SCAN single point (12 atoms, 120 k-points, spin-polarised, light settings): 12 s on 4 vCPUs (AMD EPYC).", "r²SCAN single point with exchange couplings (12 atoms, 576 k-points, spin-polarised): 9.2 min on 16 vCPUs (Intel Xeon).", "UppASD, classical Heisenberg Monte Carlo temperature scan with the model's ground state and spin waves (4 spins and 2,946 couplings per cell, supercells of some thousands of spins): 6.9 min on 4 vCPUs (AMD EPYC).", "Together these used 2.9 vCPU-hours."]}}